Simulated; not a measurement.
{"formula": "Sm2MgIrO6", "space_group": "P2_1/c", "property": "lattice thermal conductivity", "of": {"temperature_K": 300}, "method": {"name": "the phonons' Boltzmann equation with three-phonon, four-phonon and isotope scattering but none by spins, and wave-like tunnelling between branches, on forces from r²SCAN", "program": "Our DFT code, phono3py 4.13 and FourPhonon 1.3, with our own scripts for the force constants", "known_error": "Our test against measurement left out runs that failed such a check."}, "notes": ["The crystal is taken as perfectly ordered, and any mixing of its elements on one kind of site, as in a solid solution, would usually lower the conductivity, and greatly if their masses differ widely.", "The forces are those of the antiferromagnetic state that was calculated, at 0 K. Heat that the spins carry is left out, and so is their scattering of phonons. That scattering would lower the lattice's part, above all where the spins are disordered. In our test at 300 K, MnF₂, MnO and MnTe, and NiO and Fe₂O₃ with a U, came out at 0.7 to 1.4 times their measured conductivities, but Cr₂O₃ at 3.4 times.", "The 4f levels of Sm, which scatter phonons and hold heat in a real crystal, are left out.", "Wavevectors q are in the reciprocal axes of the conventional cell.", "Our tests of these vibrations against measurement had no crystal with a partly filled 4f shell in the core.", "The values leave out spin–orbit coupling.", "The remaining notes are on the crystal's structure and ground state.", "Sm is calculated as trivalent, with its 4f electrons held in the core, so their moment and levels are left out. Its PAW file is pslibrary's, regenerated with an added f projector that was set by agreement with VASP.", "Sm's empty 4f level may really lie below the conduction band, and narrow the gap.", "The ground state's values with spin–orbit coupling are our DFT code's without it, plus the changes that VASP finds in r²SCAN, since our DFT code can't add it with our PAW files that hold 4f electrons in the core.", "The magnetic orders were compared without spin–orbit coupling, which is strong on Ir, and can change which is lowest.", "r²SCAN can choose the wrong magnetic order, or give one to a crystal that really has none."], "caution": "Some of these results are doubtful; see the notes after them.", "values": {"conductivity_W_per_m_K": null}, "structure": {"cell": {"a": 5.386, "b": 5.723, "c": 9.399, "beta": 125.06}, "sites": [["Sm", "4e", 0.27, 0.0689, 0.748], ["Mg", "2a", 0, 0, 0], ["Ir", "2d", 0.5, 0, 0.5], ["O", "4e", 0.1487, 0.0311, 0.2528], ["O", "4e", 0.2473, 0.7011, 0.0547], ["O", "4e", 0.3659, 0.2044, 0.053]], "relaxed_in": "r²SCAN", "starting_structure": "a calculated one from the Materials Project"}, "ground_state": {"method": "r²SCAN", "program": "our DFT code", "energy_above_hull_meV_per_atom": 0, "magnetic_order_without_4f_moments": "antiferromagnetic"}, "notes_on_the_results": {"notes": ["The conductivity isn't settled, since the fitted force constants miss the harmonic forces by 5.7%, where the limit is 5%. That is a failure of the fit, which in a magnet or a metal can come of the electrons changing their state as the atoms move.", "The fitted force constants miss the cubic forces by 34.1%, where the limit is 25%. That is a failure of the fit, which in a magnet or a metal can come of the electrons changing their state as the atoms move. The solution itself came to 6.11 W/(m K), as a mean over directions. That and the figures below may be far off, and count as no values. The force constants were fitted to the forces in 34 randomly displaced supercells, without the long-range forces of Born charges, for which the crystal's gap in r²SCAN is too narrow.", "By direction, the solution came to 5.68 W/(m K) along a, 6.23 along b and 6.31 along c, and its principal values are 5.65, 6.23 and 6.44. The lowest lies 11° from a.", "The heat capacity is 2.76 MJ/(m³ K). In displacements as large as classical thermal motion's, the cubic forces are 17% of the harmonic ones. The strongest bonds set that figure, which says little of a loosely held atom. Over all the modes, most of which carry little heat, the phonons' widths are on average 1.8% of their frequencies. Four-phonon collisions make 4% of the scattering of those that carry the heat.", "Half of the heat is carried by phonons below 51 cm⁻¹, and nine tenths below 112, in a spectrum that reaches 686. Half is carried by free paths of over 65 nm, in modes that hold 0.48% of the heat capacity. Half is carried by phonons that are faster than 2.8 km/s, and half by those that live longer than 18 ps. These medians follow whichever modes still carry the heat, so more scattering can raise them.", "By frequency, 23% of the heat is carried below 40 cm⁻¹, and from there, in steps of 20 cm⁻¹, the shares are 35, 21, 9, 3, 2, 2 and 1%, with 4% above 180. By branch, counted from the lowest at each wavevector, the first 6 carry 25, 25, 30, 6, 2 and 1%, and the other 54 together 11%.", "These are the 8 modes with the largest shares of the heat on this mesh of 315 wavevectors, each with its number of equivalent wavevectors, its frequency, speed and lifetime, and their joint share: branch 3 at q = (0, 1/7, 0), ×2, 45 cm⁻¹, 5.1 km/s, 48 ps, 4.8%; branch 3 at q = (1/9, 0, −1/45), ×2, 41 cm⁻¹, 5.1 km/s, 54 ps, 4.5%; branch 3 at q = (1/9, 0, −2/9), ×2, 44 cm⁻¹, 5.1 km/s, 50 ps, 4.4%; branch 3 at q = (0, 0, 1/5), ×2, 49 cm⁻¹, 5.3 km/s, 35 ps, 3.3%; branch 3 at q = (0, 1/7, 1/5), ×4, 67 cm⁻¹, 4.8 km/s, 19 ps, 2.6%; branch 3 at q = (1/9, 1/7, −1/45), ×4, 63 cm⁻¹, 4.9 km/s, 18 ps, 2.5%; branch 3 at q = (1/9, 1/7, −2/9), ×4, 66 cm⁻¹, 4.9 km/s, 18 ps, 2.5%; branch 2 at q = (0, 1/7, 0), ×2, 28 cm⁻¹, 3.3 km/s, 58 ps, 2.4%. The modes nearest Γ also stand for the longer waves that the mesh misses, so their shares, and those of the lowest frequencies, depend on the mesh.", "It would be 4% higher without four-phonon scattering, 1% higher with one isotope of each element, and the same by relaxation times, which treat every collision as resisting the flow. Tunnelling between modes gives 5% of it, or 0.28 W/(m K), which is left out of the shares of the heat above. Our own correction for the longest sound waves, which phono3py's mesh samples poorly, gives 18% of the conductivity. In grains of 100 nm, whose walls scatter every phonon, it is 3.64 W/(m K), or 60% as much. That includes 0.28 W/(m K) of tunnelling, which was calculated again with the walls' scattering added to the modes' widths. Of the heat in those grains, tunnelling aside, half is carried below 66 cm⁻¹ and nine tenths below 158, and the lowest three branches carry 68%. With tunnelling, the conductivity within such a grain is 3.37 W/(m K) along a, 3.77 along b and 3.73 along c. Tunnelling isn't calculated again for the mean values without four-phonon scattering and with one isotope of each element, but is held at 0.28 W/(m K).", "By the fitted force constants, the lowest optical mode at Γ is 80 cm⁻¹, with 70% of its kinetic energy on Sm, 19% on Ir and 10% on O; and the lowest mode of the waves that double the cell, at q = (0, 0, 1/2), is 55 cm⁻¹, moving the atoms mostly along a, with 55% of its kinetic energy on Sm, 28% on Ir and 15% on O. A mode can be low because its atoms are heavy, so these shares needn't show which atom is held most loosely.", "A separate calculation of its harmonic spectrum, by frozen waves, found no imaginary mode at its own wavevectors.", "The remaining notes are on the crystal's structure and ground state.", "The ground state's band edges weren't searched for again with spin–orbit coupling, so its gap with that may be too wide.", "Without a U, the gap in r²SCAN of a compound with moments on an open d shell can be several times too narrow.", "Spin–orbit coupling takes the ground state's largest spin moment from 0.45 to 0.28 μB, as VASP has it in r²SCAN."]}, "run_times": {"this_property": ["Drawing of randomly displaced supercells: 3 s on 4 vCPUs (AMD EPYC).", "Our DFT code, r²SCAN single point, 38 runs (spin-polarised): from 3.2 min (120 atoms, 18 k-points) to 15 min (200 atoms, 12 k-points) on 16 vCPUs (AMD EPYC), summing to 5.5 h.", "Our DFT code, r²SCAN single point, 2 runs (200 atoms, 32 k-points, spin-polarised): 21 to 28 min each on 32 vCPUs (Intel Xeon).", "phono3py and FourPhonon, phonon Boltzmann transport with three-phonon scattering and randomly sampled four-phonon processes, after a fit of force constants to given forces (20 atoms, 315 three-phonon q-points): 5.9 min on 16 vCPUs (Intel Xeon).", "Together these used 115 vCPU-hours."]}}